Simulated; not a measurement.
{"formula": "Ba2Pd3InSn4", "space_group": "P-4m2", "property": "electric field gradients and quadrupole couplings", "method": {"name": "r²SCAN", "program": "our DFT code", "known_error": "In our tests on 74 crystals, 83 quadrupole couplings of various elements lay typically 10% from the measured ones, and within 25% four times in five, though small ones can be far off."}, "notes": ["The gradients are for atoms at rest. Vzz is the tensor's principal value of largest size. A coupling is the size of eQVzz/h, for the isotope's tabulated quadrupole moment Q (Stone, IAEA, INDC(NDS)-0833, 2021). A site's number counts its element's sites in the structure's order.", "Spin–orbit coupling is left out, which can move the gradients at and beside In and Sn. In our tests it moved some heavy elements' by next to nothing, and Bi's in Bi₂Se₃ by over half."], "caution": "Some of these results are doubtful; see the notes after them.", "values": {"sites": {"Ba": {"Vzz_1e21_V_per_m2": 4.32, "asymmetry": 0.89, "isotope": "137Ba", "quadrupole_coupling_size_MHz": 24.7, "highest_NQR_line_MHz": 13.9}, "Pd1": {"Vzz_1e21_V_per_m2": -0.83, "asymmetry": 0.0, "isotope": "105Pd", "quadrupole_coupling_size_MHz": 13.2, "highest_NQR_line_MHz": 3.96}, "Pd2": {"Vzz_1e21_V_per_m2": -2.13, "asymmetry": 0.13, "isotope": "105Pd", "quadrupole_coupling_size_MHz": 34.1, "highest_NQR_line_MHz": 10.2}, "In": {"Vzz_1e21_V_per_m2": -6.77, "asymmetry": 0.0, "Vzz_axis": "along c", "isotope": "115In", "quadrupole_coupling_size_MHz": 126, "highest_NQR_line_MHz": 21.1}, "Sn1": {"Vzz_1e21_V_per_m2": -13.8, "asymmetry": 0.0}, "Sn2": {"Vzz_1e21_V_per_m2": -11.1, "asymmetry": 0.0}, "Sn3": {"Vzz_1e21_V_per_m2": 1.7, "asymmetry": 0.63}}}, "structure": {"cell": {"a": 4.727, "c": 11.433}, "sites": [["Ba", "2g", 0, 0.5, 0.2542], ["Pd", "1a", 0, 0, 0], ["Pd", "2g", 0, 0.5, 0.6202], ["In", "1b", 0.5, 0.5, 0], ["Sn", "1c", 0.5, 0.5, 0.5], ["Sn", "1d", 0, 0, 0.5], ["Sn", "2g", 0, 0.5, 0.8573]], "relaxed_in": "r²SCAN", "starting_structure": "a calculated one from the Alexandria database"}, "ground_state": {"method": "r²SCAN", "program": "our DFT code", "energy_above_hull_meV_per_atom": 24, "magnetic_order": "none"}, "notes_on_the_results": {"notes": ["By Löwdin's projections, In's p orbital along the axis of Vzz holds 0.74 electrons, and the two across it 0.68 each on average. These counts move charge from anions to cations, so they compare only between sites with like neighbours, and to about 0.03 electron. In our tests an imbalance of under 0.2 electron followed the gradient poorly.", "The gradient at Pd1 and Pd2 is what is left of large parts that cancel. In our repeats of gradients over 0.3 × 10²¹ V/m² that passed our other checks, our DFT code's and VASP's sizes differed by over a quarter at 3 of 36 sites of Pd and 12 of 55 of Pt.", "At Ba, Pd1, Pd2, Sn1, Sn2 and Sn3, a coarser mesh of k-points may change the gradient by up to a quarter, or by 0.04 × 10²¹ V/m² where it is small.", "Where the asymmetry is near 1, Vzz's sign and axis say little."]}, "run_times": {"this_property": ["Our DFT code, r²SCAN single point with electric field gradients, 2 runs (10 atoms): 17 s (726 k-points) and 24 s (1,440 k-points) on 16 vCPUs (AMD EPYC).", "Our DFT code, r²SCAN single point (10 atoms, 384 k-points): 41 s on 4 vCPUs (AMD EPYC).", "Together these used 14 vCPU-minutes."]}}